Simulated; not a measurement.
{"formula": "AuInBi", "space_group": "C2/m", "property": "plasma frequency and Fermi velocity", "method": {"name": "r²SCAN+rVV10", "program": "The DFT code and BoltzTraP2 26.3.1", "known_error": "In our tests on 28 metals, its plasma frequencies missed the measured ones by 13% in the median and were mostly too high, most of all in the magnets Fe and FeSn, at 1.7 and 2.6 times the measured."}, "notes": ["BoltzTraP2 interpolated the bands from 951 irreducible k-points. The sums over the Fermi surface are at 300 K, without spin–orbit coupling. The plasma frequency is Drude's, unscreened. All electrons are taken to have one mean free path λ, which isn't calculated. Correlations that make electrons heavier are left out."], "values": {"plasma_frequency_eV": 5.75, "rms_fermi_velocity_1e5_m_per_s": 9.93, "resistivity_times_mean_free_path_1e-16_ohm_m2": 15.5, "lowest_plasma_frequency_eV": 4.76, "highest_plasma_frequency_eV": 6.21, "resistivity_times_mean_free_path_along_best_axis_1e-16_ohm_m2": 13.4, "resistivity_times_mean_free_path_along_worst_axis_1e-16_ohm_m2": 22.6}, "structure": {"cell": {"a": 7.869, "b": 4.564, "c": 9.046, "beta": 107.31}, "sites": [["Au", "4i", 0.0955, 0, 0.2878], ["In", "4i", 0.2056, 0, 0.6154], ["Bi", "4i", 0.3766, 0, 0.135]], "relaxed_in": "r²SCAN+rVV10", "starting_structure": "a calculated one from the Alexandria database"}, "ground_state": {"method": "r²SCAN+rVV10", "program": "dft", "energy_above_hull_meV_per_atom": 38, "magnetic_order": "none"}, "notes_on_the_results": {"notes": ["The plasma frequency is 6.21 eV along b, 6.17 at 2° from a and 4.76 at 2° from the normal to the ab plane, with a root mean square of 5.75. On their own k-mesh, these sums have 0.33 states per eV and atom at the Fermi level.", "The resistivity times λ is 22.6 × 10⁻¹⁶ Ω m² at 2° from the normal to the ab plane and 13.4 across that direction, with a harmonic mean of 15.5.", "The remaining notes are on the crystal's structure and ground state.", "The crystal's structure is within 0.1 Å of space group R-3m."]}, "run_times": {"this_property": ["r²SCAN+rVV10 single point with band energies, 5 runs (6 atoms, 288 k-points): from 10 s (bands at 141 k-points) to 20 s (bands at 951 k-points) on 16 vCPUs (AMD EPYC), summing to 74 s.", "BoltzTraP2, band interpolation and Boltzmann transport, 3 runs (6 atoms, 7 bands): from 15 s (424 irreducible k-points) to 27 s (951 irreducible k-points) on 4 vCPUs (AMD EPYC), summing to 59 s.", "Together these used 24 vCPU-minutes."]}}